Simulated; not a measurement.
{"formula": "Sr2ZnSi", "space_group": "P2_1/m", "property": "Bader charges", "method": {"name": "r²SCAN, with Bader's analysis of the density", "program": "our DFT code", "known_error": "In our tests on over 100 crystals, our DFT code's and VASP's mean charges of an element differed by 0.01 e in the median, and by about 0.3 e at most, in perchlorates, where our DFT code's match a calculation with all the electrons."}, "notes": ["A Bader charge is not an oxidation state: in a salt it's usually smaller, and in an alloy it also counts how the atoms share the space.", "Our own script averages the atoms' charges, and gives any maximum of the density on a bond between two like atoms of a non-metal or metalloid to those atoms.", "Electrons between the atoms, as in an electride, count as an atom's unless the density has a maximum there."], "caution": "The crystal's structure or ground state is in some doubt; see the notes after the results.", "structure": {"cell": {"a": 6.542, "b": 4.351, "c": 8.822, "beta": 109.9}, "sites": [["Sr", "2e", 0.2084, 0.25, 0.422], ["Sr", "2e", 0.2227, 0.25, 0.9353], ["Zn", "2e", 0.6023, 0.25, 0.7722], ["Si", "2e", 0.6313, 0.25, 0.2842]], "relaxed_in": "r²SCAN", "starting_structure": "a calculated one from the Alexandria database"}, "values": {"mean_charges_e": {"Sr": 1.3, "Zn": -0.86, "Si": -1.74}, "mean_basin_volumes_Å3": {"Sr": 22.7, "Zn": 32.4, "Si": 40.3}}, "ground_state": {"method": "r²SCAN", "program": "our DFT code", "energy_above_hull_meV_per_atom": 30, "magnetic_order": "none"}, "notes_on_the_results": {"notes": ["The remaining notes are on the crystal's structure and ground state.", "The ground state's bands, in r²SCAN, touch or overlap only slightly, and that functional can close a real gap."]}, "run_times": {"this_property": ["Our DFT code, r²SCAN single point with Bader charges (8 atoms, 378 k-points): 13 s on 16 vCPUs (AMD EPYC)."]}}